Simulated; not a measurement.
{"fragment": "Al(CH3CH(CH2)CH3)2F", "formula": "AlC8H18F", "abbreviations": {"CH3CH(CH2)CH3": "isobutyl, C4H9"}, "face": "γ-TiAl(110)", "about": "Part of a network of reactions for the thermal atomic layer deposition of TiAl on itself. The slab was cut from the crystal at rev-vdW-DF2's lattice (a = 2.808, c = 4.064 Å), and is 8.4 Å thick, with its lowest 57% of atoms held and Al outermost. Its indices are those of the usual four-atom cell, whose a is √2 times that one. In rev-vdW-DF2 it had the lowest surface energy, by only 1 to 3%, of 8 endings of 5 low-index faces that aren't polar, each in its smallest cell, at chemical potentials midway between those of the film's equilibria with its two neighbouring solids. In rev-vdW-DF2's tests of this slab with Cl, CO and an adatom, a finer k-mesh than the energies' moved an energy of adsorption by up to 0.02 eV (1.3%), a wider cell (where the site was the same) by 0.02 eV (1.4%), and more held layers by 0.09 eV (6.0%), where the percentages are of those energies' mean size. The film is taken to be this form of the crystal, though it may grow in another, or be amorphous. The clean slab has no moment in rev-vdW-DF2, but r²SCAN+rVV10 has a magnetic state that is 5 meV an atom lower, which isn't used.", "method": "Plane-wave PAW DFT. rev-vdW-DF2 made the structures and vibrations, from starts that learned potentials proposed, and r²SCAN+rVV10, optB88-vdW and RPBE are single points on those structures. optB88-vdW is close kin to rev-vdW-DF2, so their agreement shows little, and RPBE has no dispersion, so it binds large fragments too weakly. A star marks what is adsorbed. Each fragment is alone in its cell on a clean face, where a film that grows is crowded and rough. Energies are electronic, with no zero-point energy unless they say so. The slab is Al64Ti48, with its lowest 64 atoms held, in a cell of 1.83 nm² by 27.5 Å, with a dipole correction. Its k-mesh is 2×2 shifted for structures and 2×2 shifted for energies, which are extrapolated from a Gaussian smearing of 0.2 eV. Each energy had a search for lower electronic states. rev-vdW-DF2's also tested for a magnet, and the other methods have spin only where it found one. Free molecules and solids were relaxed in rev-vdW-DF2 too, in cells and meshes of their own, and each method has one cutoff for them and the slab. Atoms count as bonded within 1.22 times the sum of their covalent radii plus 0.1 Å, and hollows of different stacking aren't told apart. Wavenumbers are with the slab held still, so by the reduced mass the stretch of a bond to one of its atoms is too low, by up to about half where that atom is much the lighter.", "search": "The learned potential PET-MAD relaxed 112 starts, which were made by docking it at random sites. It then tried 96 changes to the lowest. Another learned potential relaxed 144 more starts. DFT relaxed 4 of the proposed structures.", "known_errors": ["Against 9 binding energies of H, O and small molecules on Ru, Rh and Ir, derived from measurements, the mean absolute error was 0.33 eV (29% of the mean size) in rev-vdW-DF2, 0.49 (43%) in r²SCAN+rVV10, 0.33 (29%) in optB88-vdW and 0.29 (25%) in RPBE. In rev-vdW-DF2, all of them were too strong. RPBE's error is mostly that of NH₃ and two alkanes, which it binds too weakly or not at all. In rev-vdW-DF2, 7 differences between them of over 0.2 eV (0.61 on average) were 25% off, and 100% had the right sign. So rev-vdW-DF2 missed our pass mark (0.2 eV and 25%, with differences under 50% off and 85% right in sign). Trends between faces are barely tested. No measured case had a halogen, a precursor or a large ligand, or was on Mo or a compound.", "In all 26 whole reactions that were checked against tabulated enthalpies (of metal halides, carbonyls and RuO₄), all four methods put the way from the gaseous precursor to the film too far uphill, by a mean 1.6 to 1.9 eV a molecule (47% to 57% of the mean size). Their spread doesn't show this error, and how it's shared among the steps is unknown.", "A random 75 early fragments were searched again, about three times as hard and from another seed. In rev-vdW-DF2 that found a state over 0.1 eV lower (3% of a mean formation energy) in 6 of them, by at most 0.8 eV. The larger ones among them had had about 50 to 65 starts on PET-MAD, where later ones have 112."], "first_starts_that_became_something_else_on_PET-MAD": {"Al(CH3CH(CH2)CH3)F* + CH3CH(CH2)CH3*": 5, "Al(CH3CH(CH2)CH3)* + CH3CH(CH2)CH3* + F*": 1, "Al(CH3CH(CH2)CH3)2* + F*": 1}, "adsorption_energy_eV": {"reaction": "Al(CH3CH(CH2)CH3)2F(g) → Al(CH3CH(CH2)CH3)2F*", "rev-vdW-DF2": -1.71, "r²SCAN+rVV10": -1.93, "optB88-vdW": -1.77, "RPBE": -0.38, "range": "1.55 eV, 107% of their mean size (0.22 eV without RPBE)", "signs": "agree"}, "formation_energy_eV": {"reaction": "Al(solid) + 8 CH4(g) + HF(g) → Al(CH3CH(CH2)CH3)2F* + 7.5 H2(g)", "rev-vdW-DF2": 2.09, "r²SCAN+rVV10": 2.49, "optB88-vdW": 1.77, "RPBE": 4.66, "range": "2.89 eV, 105% of their mean size (0.72 eV without RPBE)", "signs": "agree"}, "desorption": {"about": "Whole, by detailed balance with an ideal gas, assuming that every collision sticks with no barrier, on 15 sites a nm². It may react sooner. The adsorbate's atoms vibrate harmonically on a rigid slab, with imaginary modes and those under 50 cm⁻¹ raised to that, which understates the entropy of what is loosely bound.", "°C": [200, 300, 400], "rev-vdW-DF2_zero_point_change_on_adsorbing_eV": -0.01, "free_energy_of_adsorption_at_10_Pa_eV": {"rev-vdW-DF2": [-0.23, 0.07, 0.37], "r²SCAN+rVV10": [-0.45, -0.15, 0.15], "optB88-vdW": [-0.29, 0.01, 0.31]}, "log10_rate_constant_per_s": {"rev-vdW-DF2": [1.4, 4.4, 6.5], "r²SCAN+rVV10": [-1.0, 2.4, 4.9], "optB88-vdW": [0.7, 3.8, 6.0], "range": [2.4, 2.0, 1.6]}, "unbound_at_this_structure_or_too_weakly_bound_for_a_rate_in": ["RPBE"]}, "in_rev-vdW-DF2": {"bonded": "Al to 3 Al and 1 Ti; C to 1 Al; F to 1 Al", "bonds_to_the_slab_Å": {"Al1–Al(s)": [2.69, 2.88, 3.1], "Al1–Ti(s)": [2.95], "C15–Al(s)": [2.39], "F28–Al(s)": [1.86]}, "own_bonds_Å": {"Al1–C2": 2.0, "C2–C5": 1.53, "C5–C7": 1.53, "C5–C11": 1.53, "Al1–C15": 2.11, "C15–C18": 1.55, "C18–C20": 1.53, "C18–C24": 1.53, "Al1–F28": 1.88}, "bader_charge_e": -0.9, "bader_charges_e": {"Al1": 1.7, "C2": -0.65, "C5": 0.07, "C7": 0.01, "C11": 0.02, "C15": -0.8, "C18": 0.07, "C20": 0.02, "C24": 0.01, "F28": -0.98}, "work_function_eV": {"clean": 4.27, "with_it": 4.21}, "d_band_centre_of_the_bonded_atoms_when_clean_eV": 1.13, "largest_move_of_a_slab_atom_Å": 0.15, "wavenumbers_cm-1": "30 41 49 61 70 80 86 98 109 149 163 193 216 223 237 244 257 273 307 340 351 380 385 409 414 430 527 538 612 639 804 805 891 900 925 930 939 939 982 995 1048 1058 1140 1145 1155 1162 1180 1182 1291 1298 1308 1310 1343 1347 1361 1368 1379 1386 1423 1431 1435 1436 1444 1448 1449 1457 2771 2825 2848 2850 2890 2898 2902 2911 2920 2931 2957 2973 2981 2983 2986 2989 2995 3023", "poses_and_their_eV_above_it_on_the_structures_mesh": [["Al to 3 Al and 1 Ti; C to 1 Al; F to 1 Al", 0.0], ["Al to 2 Al and 1 Ti; F to 1 Al", 0.15]], "structure_Å": "Al1 0.00 0.00 1.67; C2 0.82 -1.27 2.97; H3 0.45 -0.96 3.97; H4 0.32 -2.25 2.79; C5 2.33 -1.49 3.03; H6 2.69 -1.71 2.00; C7 3.07 -0.24 3.52; H8 2.73 0.05 4.53; H9 4.16 -0.40 3.56; H10 2.89 0.63 2.86; C11 2.71 -2.70 3.90; H12 2.39 -2.55 4.94; H13 2.22 -3.62 3.52; H14 3.80 -2.87 3.90; C15 0.02 1.94 2.51; H16 0.51 2.86 2.11; H17 0.76 1.66 3.28; C18 -1.30 2.38 3.19; H19 -2.12 2.29 2.45; C20 -1.65 1.48 4.38; H21 -2.59 1.81 4.84; H22 -1.77 0.43 4.09; H23 -0.86 1.54 5.15; C24 -1.23 3.85 3.63; H25 -2.18 4.17 4.09; H26 -0.43 3.98 4.38; H27 -1.01 4.52 2.78; F28 -1.78 -0.56 1.89; Ti(s) 0.18 -0.24 -1.27; Al(s) 2.53 0.59 -0.03; Al(s) 0.21 2.21 0.15; Al(s) -2.19 -1.07 0.14"}, "run_times": ["a search for a fragment's poses with the learned potential PET-MAD (140 atoms): 1,407 s on 16 vCPUs (AMD EPYC).", "relaxations with a learned potential, and not DFT (140 atoms): 42 s on one shared H100.", "rev-vdW-DF2 relaxation of a slab, 5 runs (112 to 140 atoms): 58 to 737 s each on 16 vCPUs (AMD EPYC, Intel Xeon).", "rev-vdW-DF2 single point on a slab, with a search for lower electronic states, 3 runs (112 to 140 atoms): 32 to 759 s each on 16 vCPUs (AMD EPYC, Intel Xeon).", "r²SCAN+rVV10 single point on a slab, with a search for lower electronic states, 2 runs (112 to 140 atoms): 96 to 185 s each on 16 vCPUs (AMD EPYC, Intel Xeon).", "optB88-vdW single point on a slab, with a search for lower electronic states, 2 runs (112 to 140 atoms): 53 to 77 s each on 16 vCPUs (AMD EPYC, Intel Xeon).", "RPBE single point on a slab, with a search for lower electronic states, 2 runs (112 to 140 atoms): 35 to 59 s each on 16 vCPUs (AMD EPYC, Intel Xeon).", "rev-vdW-DF2 force constants of an adsorbate by finite differences in the DFT code, 5 runs (140 atoms): 736 to 2,039 s each on 16 vCPUs (AMD EPYC, Intel Xeon)."]}